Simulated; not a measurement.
{"formula": "Ho(OH)3", "space_group": "P6_3/m", "property": "dielectric response", "method": {"name": "r²SCAN perturbation theory, at 0 K", "program": "our DFT code", "known_error": "In our tests against measurements, in r²SCAN, electronic permittivities of main-group and closed-shell compounds were typically 4% too high (65 crystals); in oxides with 4f in the core, three electronic ones were within 7%, but no tested crystal was molecular or hydrogen-bonded."}, "notes": ["Harmonic stretches of bonds to H lie several per cent above the real ones.", "The indices and the reflectance, at normal incidence, hold well below the gap and above the vibrations, and the polarisability is by Clausius and Mossotti's relation. A single permittivity is a mean over directions, and the single index and the reflectance follow from the mean electronic permittivity. The principal indices are listed lowest first, and the birefringence is their spread.", "Tensors have x along a and y in the plane of a and b, and a Born tensor is that of the atom at its site's listed position, with a row for each direction of the field.", "The listed frequencies are harmonic, at Γ and transverse, with each degenerate set given once. Stability away from Γ wasn't calculated.", "The remaining notes are on the crystal's structure and ground state.", "Ho is calculated as trivalent, with its 4f electrons held in the core, so their moment and levels are left out. Its PAW file is pslibrary's, regenerated with an added f projector that was set by agreement with VASP.", "The gap in r²SCAN is usually too narrow, but the 4f levels that are left out, above all Pr's and Tb's, can really lie inside a wide gap, and make the real one narrower still."], "caution": "Some of these results are doubtful; see the notes after them.", "values": {"static_permittivity": null, "electronic_permittivity": 3.15, "ionic_permittivity": null, "refractive_index": 1.77, "principal_refractive_indices": [1.756, 1.756, 1.81], "birefringence": 0.054, "reflectance_below_the_gap": 0.078, "electronic_polarisability_Å3_per_formula_unit": 5.86, "static_permittivity_tensor": null, "electronic_permittivity_tensor": [[3.08, 0, 0], [0, 3.08, 0], [0, 0, 3.28]], "born_charges_e": [{"site": "Ho", "mean": 3.58, "tensor": [[3.44, -0.01, 0], [0.01, 3.44, 0], [0, 0, 3.87]]}, {"site": "O", "mean": -1.57, "tensor": [[-1.1, -0.08, 0], [-0.05, -1.83, 0], [0, 0, -1.77]]}, {"site": "H", "mean": 0.38, "tensor": [[0.21, -0.04, 0], [-0.07, 0.43, 0], [0, 0, 0.48]]}], "infrared_active_frequencies_cm-1": [151, 275, 300, 366, 726, 3797], "permittivity_that_each_adds": null, "other_optical_frequencies_cm-1": [116, 135, 210, 246, 295, 298, 327, 354, 408, 426, 482, 485, 644, 711, 751, 755, 791, 3786, 3797, 3798], "highest_polar_longitudinal_frequency_cm-1": 3803}, "structure": {"cell": {"a": 6.231, "c": 3.501}, "sites": [["Ho", "2c", "1/3", "2/3", 0.25], ["O", "6h", 0.396, 0.0842, 0.25], ["H", "6h", 0.2764, 0.1389, 0.25]], "relaxed_in": "r²SCAN", "starting_structure": "a measured one from the Crystallography Open Database"}, "ground_state": {"method": "r²SCAN", "program": "our DFT code", "energy_above_hull_meV_per_atom": 0, "magnetic_order_without_4f_moments": "none"}, "notes_on_the_results": {"notes": ["The static permittivity is too unsure to count as a result. It rests on a polar vibration so soft, at 151 cm⁻¹, that a small error in the forces would change it by more than a fifth. As calculated, the static permittivity would be 7.35 in the plane of a and b and 53.4 along c, with a mean of 22.7. The polar vibrations' mean frequency, weighted by what each adds and taken over inverse squares, is only roughly 160 cm⁻¹.", "The lowest optical vibration's kinetic energy is 98% Ho, and the highest one's 94% H.", "The structure's symmetry forbids piezoelectricity.", "The remaining notes are on the crystal's structure and ground state.", "Learned potentials relaxed some other structures of this formula and put them higher, and DFT didn't calculate them, so one may still be lower."]}, "run_times": {"this_property": ["Our DFT code, r²SCAN DFPT Γ-point phonons, permittivity and Born charges with their ground state (14 atoms, 112 k-points): 73 s on 16 vCPUs (AMD EPYC)."]}}